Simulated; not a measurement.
{"formula": "NaLi2I2Br", "space_group": "Cmc2_1", "property": "electric field gradients and quadrupole couplings", "method": {"name": "r²SCAN+rVV10", "program": "dft", "known_error": "In our tests on 74 crystals, 83 quadrupole couplings of various elements lay typically 10% from the measured ones, and within 25% four times in five, though small ones can be far off."}, "notes": ["The gradients are for atoms at rest. Vzz is the tensor's principal value of largest size. A coupling is the size of eQVzz/h, for the isotope's tabulated quadrupole moment Q (Stone, IAEA, INDC(NDS)-0833, 2021).", "Spin–orbit coupling is left out, which can move the gradients at and beside I. In our tests it moved some heavy elements' by next to nothing, and Bi's in Bi₂Se₃ by over half.", "The remaining notes are on the crystal's structure and ground state.", "The gap of a halide in r²SCAN+rVV10 is typically 25 to 35% too narrow, by our tests.", "With spin–orbit coupling a gap in r²SCAN+rVV10 is usually too narrow, so it needn't be nearer the real one than the gap without."], "caution": "Some of these results are doubtful; see the notes after them.", "values": {"sites": {"Na": {"Vzz_1e21_V_per_m2": 0.27, "asymmetry": 0.32, "isotope": "23Na", "quadrupole_coupling_size_MHz": 0.681, "highest_NQR_line_MHz": 0.346}, "Li": {"Vzz_1e21_V_per_m2": -0.027, "asymmetry": 0.15, "isotope": "7Li", "quadrupole_coupling_size_MHz": 0.027, "highest_NQR_line_MHz": 0.013}, "I": {"Vzz_1e21_V_per_m2": -3.04, "asymmetry": 0.06, "isotope": "127I", "quadrupole_coupling_size_MHz": 50.6, "highest_NQR_line_MHz": 15.2}, "Br": {"Vzz_1e21_V_per_m2": 1.78, "asymmetry": 0.84, "Vzz_axis": "along a", "isotope": "79Br", "quadrupole_coupling_size_MHz": 13.3, "highest_NQR_line_MHz": 7.39}}}, "structure": {"cell": {"a": 13.274, "b": 7.938, "c": 7.418}, "sites": [["Na", "4a", 0, 0.1539, 0], ["Li", "8b", 0.1604, 0.3288, 0.4668], ["I", "8b", 0.1758, 0.3471, 0.8371], ["Br", "4a", 0, 0.1831, 0.3789]], "relaxed_in": "r²SCAN+rVV10", "starting_structure": "a calculated one from the Alexandria database"}, "ground_state": {"method": "r²SCAN+rVV10", "program": "dft", "energy_above_hull_meV_per_atom": 50, "magnetic_order": "none"}, "notes_on_the_results": {"notes": ["By Löwdin's projections, Br's p orbital along the axis of Vzz holds 1.92 electrons, and the two across it 1.93 each on average. These counts move charge from anions to cations, so they compare only between sites with like neighbours, and to about 0.03 electron. In our tests an imbalance of under 0.2 electron followed the gradient poorly.", "Where the asymmetry is near 1, Vzz's sign and axis say little."]}, "run_times": {"this_property": ["r²SCAN+rVV10 single point with electric field gradients (12 atoms, 5×5×5 k-mesh): 66 s on 4 vCPUs (Intel Xeon).", "r²SCAN+rVV10 single point (12 atoms, 5×5×5 k-mesh): 96 s on 4 vCPUs (Intel Xeon).", "Together these used 11 vCPU-minutes."]}}